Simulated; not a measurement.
{"film": "amorphous InGaZnO₄ of low density (5.24 g/cm³)", "defect": "one added H", "method": "Plane-wave PAW DFT in VASP 6.6.1, with the potentials In_d, Ga_d_GW, Zn, O and H, at 450 eV, in a periodic amorphous cell of about 72 metal atoms, made self-consistent at the one k-point (¼, ¼, ¼). Each run begins with a rough one in PBEsol, which in a charged cell gives a BRMIX warning, as it starts from neutral atoms. Every run is a single point at a structure that r²SCAN relaxed in our DFT code, in a cell that a learned potential had quenched. A defect's structure is a minimum from a search about one site. It needn't be the lowest there, nor its charge the stable one. The cell has one defect for about 100 O, and a uniform background cancels any charge. Its O are matched to the perfect film's by the least movement, which also names any vacant site, and a distance from the defect is from the nearest of that site and its H. r²SCAN and LAK are meta-GGAs, and HSE06 is a screened hybrid. A quadrupole coupling, as NMR sees it, is C_Q = eQV_zz/h, where V_zz is the largest principal value in size of the electric field gradient at the nucleus, with the atoms at rest and no spin. η is that tensor's asymmetry, from 0 to 1, and near 1 the sign of C_Q means little. Q is 2.85783 for ²H, −25.58 for ¹⁷O, 772 for ¹¹⁵In, 107 for ⁷¹Ga and 122 for ⁶⁷Zn, in mb (Pyykkö, Mol. Phys. 116, 1328, 2018), the last good to 8%. The cores are frozen, so their polarisation is left out. The atoms described are any H, any hydroxyl's O, the nearest metal to any H on metal and, where electrons are trapped, the nearby metal or pair of metals whose spheres gain most s electrons in r²SCAN. Beside an H, those must also match the metals that hold the electrons in our DFT code. If that leaves no O or no metal, the most changed one is added, which is that within 4 Å whose 1s level the defect moves most, up or down. In, Ga and Zn count as bonded to O within 2.65, 2.35 and 2.5 Å, and to H within 2.45, 2.2 and 2.25, and H to O within 1.3.", "film's_making": "The film is modelled by 8 cubic, periodic and stoichiometric cells of 168 atoms, with no surface and no hydrogen of their own. A learned potential cooled each from a melt, at 10 K/ps from 1,900 to 700 K, in a swollen box that it then released, which left it less dense, with wider voids. r²SCAN relaxed the cells to zero pressure, though a cube keeps a shear stress of about 1 GPa, and aged them: it put a vacancy (neutral, and +2) or a proton at each O, or a hydride beside each metal atom, relaxed, undid that and relaxed again, and kept any form that was over 0.04 eV lower with no O–O or metal–metal bond. A wider search can still find lower ones. A sputtered or ALD film isn't made so, and its structure may differ.", "known_errors": "Against PySCF's r²SCAN with all electrons in 11 small molecules, the gradients at In, Ga and Zn were on average 10 to 12% too small with the usual potentials, and 2 to 4% with semicore ones, which free the next s and p shells. With either they were about 4% too small at O, and 3% too large at H. In four cells of amorphous InGaZnO₄, semicore potentials raised In's by 10%, Ga's by 9% and Zn's by 4%. No value here is corrected for that. In five defects' cells with the usual potentials, a cutoff of 600 eV or four k-points moved an element's in r²SCAN by under 1% on average. No larger cell was tried, and no second code has repeated a film.", "lab_check": "Against seven measured couplings of Zn, Ga and O in crystalline oxides and hydroxides, r²SCAN's median miss was 20%, which misses our bar of 15%, LAK's 20% and HSE06's 18%. r²SCAN's were 20 to 26% too small at three Ga, 43% at the one Zn, and up to 17% too large at three O. With semicore potentials, which we tried afterwards, its median miss was 18%. We found none at In or H, or in a film.", "series": "Quadrupole couplings: added H atoms in amorphous InGaZnO₄ of low density (5.24 g/cm³)", "cell": {"name": "cell 3, site 140", "atoms_with_no_defect": "In24 Ga24 Zn24 O96", "side_Å": 13.47, "film's_density_g/cm³": 5.24}, "charge": "+1", "hydrogen_is": "a hydroxyl", "atoms_within_4_Å_of_the_defect_or_described_below,_by_their_numbers_in_this_cell,_xyz_in_Å": "H 168: 0.00 0.00 0.00; O 93: 0.86 -0.25 0.36; Zn 57: 0.48 0.10 2.36; Zn 70: 1.21 -2.15 0.02; O 132: -0.94 1.26 2.12; In 3: 2.22 1.52 -0.38; O 109: 0.69 2.15 -1.75; O 140: -0.44 -3.20 0.46; O 101: 1.71 2.55 1.32; O 141: -2.71 -1.25 1.72; Ga 34: -1.48 -2.58 1.81; O 111: 3.22 -0.11 -1.37; O 117: -0.21 -1.78 3.09; In 12: -0.56 3.17 1.58; O 105: 1.81 -2.71 -1.70; Zn 53: -2.57 0.64 2.80; In 21: 0.51 1.27 -3.63; O 138: 2.03 0.23 3.38", "about_this_form": ["A wider search in r²SCAN has since found a lower form at this site and charge."], "nuclei": [{"nucleus": "²H of atom 168", "is": "a hydroxyl's H", "neighbours_(and_how_many_O_each_metal_has)": "nearest O at 0.969 and 2.64 Å; its O has Zn at 1.95 Å (4 O), Zn at 2.07 Å (4 O), In at 2.35 Å (6 O)", "C_Q_MHz": {"r²SCAN": 0.295, "LAK": 0.295, "HSE06": 0.296}, "η": {"r²SCAN": 0.02, "LAK": 0.02, "HSE06": 0.02}}, {"nucleus": "¹⁷O of atom 93", "is": "a hydroxyl's O", "neighbours_(and_how_many_O_each_metal_has)": "Zn at 1.95 Å (4 O), Zn at 2.07 Å (4 O), In at 2.35 Å (6 O); H at 0.969 Å", "from_the_defect_Å": 0.97, "in_the_perfect_film": "Zn at 1.86 Å (4 O), Zn at 1.91 Å (4 O), In at 2.11 Å (5 O)", "moved_from_there_Å": 0.73, "in_the_perfect_film_in_r²SCAN": {"C_Q_MHz": 3.57, "η": 0.67}, "C_Q_MHz": {"r²SCAN": -6.51, "LAK": -6.8, "HSE06": -6.5}, "η": {"r²SCAN": 0.31, "LAK": 0.28, "HSE06": 0.31}}, {"nucleus": "⁶⁷Zn of atom 57", "is": "the most changed metal within 4 Å", "neighbours": "O at 1.84, 1.86, 2.07 and 2.13 Å; nearest metal Zn at 3.13 Å", "from_the_defect_Å": 2.41, "in_the_perfect_film": "O at 1.89, 1.89, 1.91 and 2.17 Å; nearest metal Zn at 3.14 Å", "moved_from_there_Å": 0.17, "in_the_perfect_film_in_r²SCAN": {"C_Q_MHz": 29.7, "η": 0.08}, "C_Q_MHz": {"r²SCAN": -33.9, "LAK": -34.1, "HSE06": -35.6}, "η": {"r²SCAN": 0.44, "LAK": 0.43, "HSE06": 0.41}}], "other_atoms_within_4_Å": {"columns": "the atom (and its neighbours), its distance from the defect in Å, C_Q in MHz in the perfect film in r²SCAN, the same here in r²SCAN, LAK and HSE06, and η here in r²SCAN", "rows": ["Zn 70 (4 O) 2.47 25.7 19.8 20.2 20.2 0.56", "O 132 (InZn2) 2.64 5.13 4.74 4.22 5.01 0.53", "In 3 (6 O, was 5 O) 2.72 213 -238 -237 -251 0.72", "O 109 (In3) 2.86 5.79 5.55 4.95 5.90 0.10", "O 140 (Ga2Zn) 3.26 3.98 3.92 3.70 4.00 0.72", "O 101 (In3Zn) 3.35 2.66 2.37 2.22 2.57 0.62", "O 141 (Ga2Zn) 3.45 -5.70 -5.78 -5.32 -6.05 0.65", "Ga 34 (4 O) 3.48 -18.3 21.5 21.5 22.4 0.73", "O 111 (In2Zn2) 3.50 1.84 1.74 1.58 1.88 0.62", "O 117 (Ga2Zn2) 3.57 2.23 2.03 1.93 2.11 0.60", "In 12 (5 O) 3.58 357 325 321 342 0.69", "O 105 (InZn2) 3.67 4.42 4.39 3.89 4.62 0.08", "Zn 53 (4 O) 3.86 29.7 32.1 32.6 32.7 0.20", "In 21 (5 O) 3.88 113 130 129 137 0.43", "O 138 (In2Zn) 3.95 3.99 3.77 3.35 4.06 0.42"]}, "run_times": ["r²SCAN ground state, with core levels and field gradients, in VASP, 2 runs (168 to 169 atoms): 678 to 925 s each on 16 vCPUs (Intel Xeon).", "LAK ground state, with core levels and field gradients, in VASP (169 atoms): 724 s on 16 vCPUs (AMD EPYC).", "HSE06 ground state, with core levels and field gradients, in VASP (169 atoms): 3,067 s on 16 vCPUs (AMD EPYC)."]}